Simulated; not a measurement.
{"formula": "HoN", "space_group": "Fm-3m", "property": "relaxed structure and ground state", "method": {"name": "r²SCANh", "program": "our DFT code", "in_general": "The crystal is relaxed with density functional theory in our DFT code, a plane-wave PAW code, using r²SCANh, a hybrid of r²SCAN with a tenth of exact exchange, with spin. DFT starts from a learned potential's guess (PET-MAD or PET-OMat) where that lies near the starting structure, and from the starting structure too where the guess goes far. A few collinear magnetic orders are tried wherever a moment survives, and the relaxation keeps the starting symmetry unless such an order lowers it. All this is at 0 K, for perfectly ordered crystals, without zero-point energy, spin–orbit coupling, a Hubbard U or long-range dispersion forces. Here r²SCAN relaxes each crystal first and searches its magnetic orders. r²SCANh then relaxes it again on a coarser k-mesh, and its energy is corrected to the usual mesh by the change that r²SCAN shows between the two. That leaves an error of about 2 meV per atom in an insulator, and up to 20 in a metal. Where both functionals give a crystal no moments and a gap of over 0.15 eV, and r²SCAN shows that the coarser mesh displaces its structure, that is corrected in the same way.", "caveats": ["Holding 4f in the core can leave false steps in formation energy against La and Lu, which keep it in the valence. We haven't measured them in r²SCANh. A frozen 4f shell overstates the lanthanides' contraction. In our r²SCAN tests against measured cells, insulators' volumes were typically 2% too large with Pr or Nd and 1 to 2% too small with Dy to Tm, against 0.5% too large with Y, La or Lu.", "Our PAW files hold the 4f electrons of Ho in the core, as those of a trivalent ion, so its 4f moments and levels are left out unless a method treats that shell by name."]}, "notes": ["Ho is calculated as trivalent, with its 4f electrons held in the core, so their moment and levels are left out. Its PAW file is pslibrary's, regenerated by Quantum ESPRESSO 7.5's atomic code with an added f projector that was set by agreement with VASP.", "Holding 4f in the core can leave false steps in formation energy against La and Lu, which keep it in the valence. We haven't measured them in r²SCANh. A frozen 4f shell overstates the lanthanides' contraction. In our r²SCAN tests against measured cells, insulators' volumes were typically 2% too large with Pr or Nd and 1 to 2% too small with Dy to Tm, against 0.5% too large with Y, La or Lu."], "structure": {"cell": {"a": 4.846}, "sites": [["Ho", "4a", 0, 0, 0], ["N", "4b", 0.5, 0.5, 0.5]], "relaxed_in": "r²SCANh", "starting_structure": "a measured one from the Crystallography Open Database", "before_relaxation": {"space_group": "Fm-3m", "cell": {"a": 4.87}, "sites": [["Ho", "4a", 0, 0, 0], ["N", "4b", 0.5, 0.5, 0.5]]}}, "values": {"volume_Å3_per_atom": 14.23, "density_g_per_cm3": 10.44, "formation_energy_eV_per_atom": -2.041, "band_gap_eV": 0.94, "least_direct_gap_eV": 1.37, "magnetic_order_without_4f_moments": "none"}, "measured": ["Measured at an unlisted temperature: a = 4.870 Å (Child et al., Physical Review 131, 922, 1963; COD 1537714). The relaxed volume is 1.5% smaller."], "notes_on_the_results": {"notes": ["Relaxed HoN: space group Fm-3m, 2 atoms in the primitive cell, 14.23 Å³ per atom, 10.44 g/cm³", "Neighbours: Ho has 6 N at 2.42 Å and 12 Ho at 3.43 Å [HoN₆ octahedron]. N has 6 Ho at 2.42 Å.", "Formation energy: −2.041 eV per atom, from hcp Ho (space group P6_3/mmc, with weak ferromagnetic 5d moments in r²SCANh) and N₂ molecules.", "Magnetism: no moments. Ho's 4f moment is left out, since its 4f electrons are held in the core.", "r²SCAN had relaxed the crystal to 14.26 Å³ per atom.", "Band gap (r²SCANh): 0.94 eV, indirect, from Γ to X. The least direct gap is 1.37 eV, at X. On this structure r²SCAN's gap is 0.40 eV, and its least direct gap is 0.80 eV."]}, "run_times": {"this_calculation": ["Our DFT code, r²SCAN single point, 5 runs (2 atoms): from 1 s (11×11×11 k-mesh) to 2 s (3,456 k-points) on 4 vCPUs (Intel Xeon), summing to 7 s.", "Our DFT code, r²SCAN relaxation (2 atoms, 9×9×9 k-mesh, 5 steps): 3 s on 4 vCPUs (Intel Xeon).", "Our DFT code, r²SCANh relaxation (2 atoms, 7×7×7 k-mesh, 4 steps): 21 s on 16 vCPUs (Intel Xeon).", "Our DFT code, r²SCAN single point with band energies, 2 runs (2 atoms, 9×9×9 k-mesh): 1 s (bands at 5 k-points) and 2 s (bands at 145 k-points) on 4 vCPUs (Intel Xeon).", "Our DFT code, r²SCANh single point (2 atoms, 8×8×8 k-mesh): 8 s on 16 vCPUs (Intel Xeon).", "Together these used 8.6 vCPU-minutes."]}}